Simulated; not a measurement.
{"place": "3.0 Å from the electrode's outer plane at interface 1", "stack": "amorphous SiO₂ between W(110) electrodes with 1.8 more O per nm²", "series": ["F in place of O, in a stack of amorphous SiO₂ between W(110) electrodes with 1.8 more O per nm², by its depth", "Impurities in place of O at interface 1, in a stack of amorphous SiO₂ between W(110) electrodes with 1.8 more O per nm², by the element", "F in place of O at the interface, for amorphous SiO₂ between electrodes, by the electrode"], "model": "The clean cell has 210 atoms and an area of 114 Å², with sides of 10.4 and 11.0 Å. It repeats the electrode and the oxide with no vacuum, so it's a shorted capacitor with two interfaces, whose outer planes of metal are 19.6 Å apart. The electrode is 5 atomic planes of bcc W(110). It has r²SCAN's lattice. The oxide has 2 O atoms beyond its formula for each interface. The learned potential PET-MAD melted the oxide and cooled it over 19 ps to its bulk's density, with springs that kept the electrode whole, the silica fully bonded and the layers from mixing. r²SCAN took the lowest of 2 such stacks, tried 28 local disturbances on it (none of the last round lowered it by over 0.06 eV), and relaxed its atoms and period. It is one model, and a real interface has many structures. A barrier comes from a straight line through the oxide's inner potentials, extended towards the metal, though in a glass they can bend. ", "method": "Plane-wave PAW DFT, with waves that fade out about a cutoff of 510 eV and end at 561, a shifted 2×2×1 k-mesh and 0.2 eV of Gaussian smearing, extrapolated to none. The meta-GGA r²SCAN relaxed all the atoms. The screened hybrid HSE06, the meta-GGA LAK and the GGA PBEsol are single points on its structures. Each functional's last run had a search for lower electronic states, and a free spin unless a note says otherwise. A hybrid gives the oxide the widest gap of these, and is the least suited to the metal. The learned potential PET-MAD relaxed 14 starts at this site. r²SCAN relaxed 3 of the resulting forms. Before r²SCAN's lowest form was chosen, another learned potential relaxed 64 distortions of the best so far, and r²SCAN relaxed 3 of the new forms that it gave. The lattice is the clean stack's. Every formation energy includes r²SCAN's step to a 4×4×1 mesh, which is +0.01 eV. The oxide's band edges are its bulk's in the same functional, lined up by the potential at its inner atoms. A glass's lie in the tails of its bands. The cell is neutral, so any charge on the defect comes from the electrodes, whose Fermi level sets it. Every value is for this cell's 8.8 × 10¹³ defects per cm², with no correction to a lone defect. Inside the oxide that density favours smaller charges, lowers a positive defect's levels and raises a negative one's. No value has vibrations or temperature.", "known_errors": "Against 10 measured barriers for electrons, in stacks with stoichiometric interfaces, HSE06 was 1.34 eV off on average (42% of their size), mostly too low. That failed our check, as it did no better between like cases than predicting no change. Against 8 measured barriers for electrons, in stacks with oxidised interfaces, HSE06 was 0.80 eV off on average (25% of their size), mostly too low. That failed our check, as it did no better between like cases than predicting no change. A defect's shift of the barrier had the measured sign in 9 of 9 cases in HSE06, as a median over sites, though 7 of those medians were under 0.1 eV. No formation energy or size of a shift was checked. Where this model's barriers differ from a real gate's, a defect inside the oxide can take another charge there, and its energy differs by about its charge times that. In r²SCAN, doubling the cell's area (at one k-point) lowered the formation energies of charged defects inside the oxide by 0.07 to 0.21 eV in HfO₂ (four cases, averaging 3.5% of their mean size) and by 0.4 to 0.5 eV in SiO₂ (three, 23%). It moved two in amorphous Al₂O₃ by −0.1 and +0.7 eV, the second of which had rebuilt the small cell's glass, and two at an interface by up to 0.06 eV. A harder search, from other random starts, agreed within 0.02 eV in 22 of 23 sampled cases, and lowered one O vacancy in a glass by 1.4 eV (23%). Both used only PET-MAD. Further starts from another learned potential lowered 5 of 50 cases by over 0.1 eV, by a median of 0.4 eV (19%) and up to 4.8, and the method says whether this case had those. No search annealed, so a lower form can still be missed, above all in a glass.", "notes": ["In r²SCAN O189 has left its own site and taken the O's, so the values include that move.", "In r²SCAN the bonding also changed over 5 Å from the defect (W68–O109), which is particular to this model, and the bands' shifts include that dipole. Atoms there moved by up to 1.2 Å, so in another cell the energy could differ by half an eV or more."], "conventions": "A formation energy exchanges atoms with F₂ molecules and O₂ molecules. Edges and peaks count from the Fermi level, and the near atoms' places from the defect, with z rising through the oxide from interface 1 to 2. The barrier runs from the Fermi level to the oxide's conduction edge. The bands' shift fades towards a far electrode because the two are shorted. The barrier's shift follows that of the bands back to the nearer interface, and a positive one raises the electrode's effective work function. A peak is one in the density of Kohn–Sham states on the oxide's atoms near the defect, between −5 and +2.8 eV, and isn't a charge transition level. An orbital of both spins that lay wholly on those atoms would count as two states.", "the_site_in_the_clean_stack_in_r²SCAN": [{"atom": "O120", "bonds_angstrom": ["Si 1.64", "W 2.18", "W 2.18"], "bader_charge": -1.47}], "electron_barrier_of_the_clean_interface_eV": {"HSE06": 2.82, "LAK": 2.27, "r²SCAN": 2.51, "PBEsol": 2.14}, "agreement_of_the_functionals": {"formation_energy": "the same sign in all, with a spread of 0.23 eV, or 30% of its mean size", "shift_of_the_barrier": "the same sign in all, with a spread of 0.01 eV, or 5% of its mean size"}, "relaxed_structure": {"r²SCAN": {"bonds_angstrom": {"F211": {"Si142": 1.58}}, "new_bonds_between_host_atoms_angstrom": {"W74–O189": 2.16}, "broken_bonds_angstrom": {"W68–O109": 3.26, "W71–O155": 2.97, "W77–O189": 4.05, "Si143–Si183": 2.83}, "largest_move_of_a_host_atom_angstrom": {"within 5 Å": 2.38, "beyond": 1.16}, "near_atoms_angstrom": {"F211": [0.0, 0.0, 0.0], "Si142": [1.43, -0.67, 0.08], "O122": [-0.69, 1.67, 1.71], "O83": [1.1, -2.25, 0.24], "O189": [2.13, -0.36, -1.33], "O139": [2.22, -0.11, 1.35], "O138": [0.25, 2.54, -0.71], "O108": [-1.54, -2.13, 0.54], "Si157": [-0.94, 2.6, 0.41], "Si107": [-0.3, -3.04, 0.09], "W74": [0.81, -0.2, -3.03], "O155": [-2.38, 2.27, -0.25], "W75": [-1.79, 0.43, -3.05], "W70": [0.57, 2.54, -2.62], "O92": [-3.66, -0.55, 0.21], "Si197": [-3.11, -2.05, 0.17], "Si187": [-0.24, 1.99, 3.22]}}}, "other_minima_without_the_electronic_search": {"r²SCAN": [{"eV_higher": 0.13, "bonded_to": "one Si"}, {"bonded_to": "one Si"}, {"eV_higher": 0.64, "bonded_to": "one Si and one W"}]}, "electrons": {"HSE06": {"oxide_edges_nearest_the_defect_in_the_clean_stack_eV": {"valence": -4.64, "conduction": 2.83}, "those_edges_as_the_layer_of_defects_shifts_them_eV": {"valence": -4.48, "conduction": 2.99}, "peaks_that_it_adds_in_that_gap": "none found", "bader_electrons_gained_by_the_electrode": 0.59, "bader_charges": {"F211": -0.89, "Si142": 3.34}, "their_changes_from_the_clean_stack": {"Si142": 0.02}, "spin_on_the_near_atoms_muB": 0.0, "shift_of_the_oxide's_bands_eV_by_distance_from_that_interface": {"4 Å": 0.16, "8 Å": 0.11, "10 Å": 0.1, "13 Å": 0.03, "16 Å": 0.02}}, "LAK": {"oxide_edges_nearest_the_defect_in_the_clean_stack_eV": {"valence": -3.94, "conduction": 2.27}, "those_edges_as_the_layer_of_defects_shifts_them_eV": {"valence": -3.79, "conduction": 2.42}, "peaks_that_it_adds_in_that_gap": "none found", "bader_electrons_gained_by_the_electrode": 0.56, "bader_charges": {"F211": -0.9, "Si142": 3.39}, "their_changes_from_the_clean_stack": {"Si142": 0.02}, "spin_on_the_near_atoms_muB": 0.0, "shift_of_the_oxide's_bands_eV_by_distance_from_that_interface": {"4 Å": 0.15, "8 Å": 0.1, "10 Å": 0.09, "13 Å": 0.03, "16 Å": 0.01}}, "r²SCAN": {"oxide_edges_nearest_the_defect_in_the_clean_stack_eV": {"valence": -3.85, "conduction": 2.51}, "those_edges_as_the_layer_of_defects_shifts_them_eV": {"valence": -3.7, "conduction": 2.66}, "peaks_that_it_adds_in_that_gap": "none found", "bader_electrons_gained_by_the_electrode": 0.56, "bader_charges": {"F211": -0.89, "Si142": 3.36}, "their_changes_from_the_clean_stack": {"Si142": 0.02}, "spin_on_the_near_atoms_muB": 0.0, "shift_of_the_oxide's_bands_eV_by_distance_from_that_interface": {"4 Å": 0.15, "8 Å": 0.1, "10 Å": 0.09, "13 Å": 0.02, "16 Å": 0.01}}, "PBEsol": {"oxide_edges_nearest_the_defect_in_the_clean_stack_eV": {"valence": -3.49, "conduction": 2.14}, "those_edges_as_the_layer_of_defects_shifts_them_eV": {"valence": -3.35, "conduction": 2.28}, "peaks_that_it_adds_in_that_gap": "none found", "bader_electrons_gained_by_the_electrode": 0.57, "bader_charges": {"F211": -0.87, "Si142": 3.27}, "their_changes_from_the_clean_stack": {"Si142": 0.02}, "spin_on_the_near_atoms_muB": 0.0, "shift_of_the_oxide's_bands_eV_by_distance_from_that_interface": {"4 Å": 0.14, "8 Å": 0.1, "10 Å": 0.1, "13 Å": 0.03, "16 Å": 0.01}}}, "run_times": ["search of the defect's forms with the learned potential PET-MAD (210 atoms): 247 s on 16 vCPUs (Intel Xeon).", "relaxation with r²SCAN, 8 runs (210 atoms): 64 to 544 s each on 16 vCPUs (AMD EPYC, Intel Xeon).", "single point with r²SCAN, 4 runs (210 atoms): 150 to 1,076 s each on 32 vCPUs (AMD EPYC, Intel Xeon).", "relaxations with a learned potential, and not DFT (210 atoms): 10 s on one shared H100.", "single point with HSE06, 2 runs (210 atoms): 126 to 137 s each on one H200.", "single point with LAK, 2 runs (210 atoms): 445 to 686 s each on 32 vCPUs (AMD EPYC).", "single point with PBEsol, 2 runs (210 atoms): 182 to 275 s each on 32 vCPUs (AMD EPYC)."]}